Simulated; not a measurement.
{"formula": "Cu3Mn2O8", "space_group": "P-1", "property": "refractive index and optical absorption", "method": {"name": "r²SCAN+U by independent particles, moved to HSE06's gap, without excitons, local fields, phonons or spin–orbit coupling", "program": "dft", "known_error": "We have no test on magnets, and in our tests on 54 other crystals with direct gaps over 1.2 eV, it missed the refractive index measured below the gap by 3% on average."}, "notes": ["The onsets share the error of HSE06's gap. In our tests on 44 magnetic insulators of 3d metals, HSE06 missed the measured gap, mostly an edge of absorption, by 0.7 eV on average, and was usually too wide.", "The remaining notes are on the crystal's structure and ground state.", "r²SCAN binds monovalent Cu in oxides too weakly against divalent Cu and the metal, by about 0.1 eV for each Cu atom in our test against measurement. So it makes Cu₂O unstable against CuO and Cu, though the real one is stable.", "r²SCAN+U can choose the wrong magnetic order, or give one to a crystal that really has none."], "caution": "Some of these results are doubtful; see the notes after them.", "structure": {"cell": {"a": 5.045, "b": 5.377, "c": 6.392, "alpha": 68.91, "beta": 87.03, "gamma": 68.23}, "sites": [["Cu", "1a", 0, 0, 0], ["Cu", "2i", 0.2639, 0.21, 0.322], ["Mn", "2i", 0.3681, 0.3395, 0.7794], ["O", "2i", 0.1338, 0.6663, 0.6379], ["O", "2i", 0.2205, 0.2055, 0.0274], ["O", "2i", 0.3165, 0.6391, 0.1719], ["O", "2i", 0.3757, 0.1213, 0.6325]], "relaxed_in": "r²SCAN+U (U = 1.7 eV on Mn)", "starting_structure": "a calculated one from the Open Quantum Materials Database"}, "values": {"refractive_index_at_long_wavelengths": 2.54, "electronic_permittivity": 6.45, "refractive_index_at_589_nm": 2.84, "refractive_index_at_589_nm_by_polarisation": {"at 53° from b": 2.59, "at 35° from c": 2.75, "at 35° from a": 3.15}, "birefringence_at_long_wavelengths": 0.397, "birefringence_at_589_nm": 0.564, "abbe_number": null, "onset_of_direct_absorption_at_1_per_μm_eV": 2.66, "onset_above_band_gap_eV": 0.05, "onset_of_direct_absorption_at_10_per_μm_eV": 2.7, "direct_absorption_at_589_nm_per_μm": 0, "efficiency_of_an_ideal_solar_cell_0.5_μm_thick_by_direct_absorption_percent": 9.4}, "ground_state": {"method": "r²SCAN+U", "program": "dft", "energy_above_hull_meV_per_atom": 200, "magnetic_order": "antiferromagnetic"}, "notes_on_the_results": {"notes": ["Every transition is moved up by 1.87 eV, which makes the least direct gap 2.66 eV, as in HSE06. The band gap in HSE06 is 2.62 eV, and without phonons nothing is absorbed between the two.", "The transition across r²SCAN+U's least direct gap is weak: its Kane energy 2|p|²/m is 0.05 eV, as a mean over polarisations. No transition at that point up to 3.0 eV higher has a mean Kane energy of 1 eV. But absorption is strong just above that gap, so the transition across the least direct gap doesn't describe the edge.", "The polarisations' onsets lie close together: their spread, from where one reaches 1 per μm to where all do, is 0.03 eV.", "Up to 10 eV, the mean ε₂, smoothed by 0.1 eV, has peaks of 6.7 at 3.0 eV, 6.2 at 3.6 eV and 7.1 at 4.8 eV.", "The mean index rises by 0.4731 from 656 to 486 nm, for an Abbe number of 3.9, which doesn't count, since the crystal absorbs at or near those wavelengths.", "Sunlight (AM1.5G) offers 4.9 mA/cm² above the band gap of 2.62 eV, of which a film 500 nm thick on a mirror, with no reflection at its front, absorbs 4.4. With only the radiative loss of a perfect absorber with that gap, a film's efficiency would be 9.4%. That is as uncertain as the absorption near the edge.", "The shift exceeds the gap that it corrects, so the strength of the absorption near the edge is uncertain. Where that absorption is strong, the index is uncertain too, even at long wavelengths. In a magnet one shift for all transitions is crude, and those within an ion's own shell, which colour many such crystals, are missing.", "The remaining notes are on the crystal's structure and ground state.", "The crystal has moments on Cu, which has no U, and in our tests on such compounds the gap in r²SCAN+U was typically a third of HSE06's."]}, "run_times": {"this_property": ["HSE06 single point with band energies (26 atoms, 24 k-points, bands at 9 k-points, spin-polarised): 67 s on 16 vCPUs (AMD EPYC).", "r²SCAN+U single point with independent-particle optics (26 atoms, 140 k-points, 70-point k-mesh for the optics, 224 bands, k·p interpolation between the k-points, spin-polarised): 1.8 min on 16 vCPUs (AMD EPYC).", "r²SCAN+U single point with independent-particle optics (26 atoms, 140 k-points, 1 k-point for the optics, 53 empty bands, spin-polarised): 78 s on 16 vCPUs (AMD EPYC).", "Together these used 67 vCPU-minutes."]}}